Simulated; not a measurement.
{"formula": "LaCeCu2O2Te2", "space_group": "Pm", "property": "electric field gradients and quadrupole couplings", "method": {"name": "r²SCAN", "program": "dft", "known_error": "In our tests on 74 crystals, none a known magnet or with a U, 83 quadrupole couplings lay typically 10% from the measured ones, but small ones can be far off, and in four salts with nearly degenerate d orbitals Fe's Mössbauer splittings were mostly 1.6 to 3 times too large."}, "notes": ["The gradients are for atoms at rest. Vzz is the tensor's principal value of largest size. A coupling is the size of eQVzz/h, for the isotope's tabulated quadrupole moment Q (Stone, IAEA, INDC(NDS)-0833, 2021). A site's number counts its element's sites in the structure's order.", "Spin–orbit coupling is left out, which can move the gradients at and beside Ce and Te. In our tests it moved some heavy elements' by next to nothing, and Bi's in Bi₂Se₃ by over half.", "The gradients are those of the magnetic state, whose order, uneven filling of the orbitals or slight distortion can give a site a gradient or an asymmetry that the structure's symmetry forbids. Where it makes a site's atoms differ, the largest is given. An NQR line leaves out the hyperfine field of that order, which would split it.", "The remaining notes are on the crystal's structure and ground state.", "r²SCAN leaves the 4f electron of trivalent Ce at the Fermi level, which can make an insulator a metal. A partly filled 4f shell has several states in r²SCAN, and a calculation can end in one that is up to 0.1 eV per atom above the lowest.", "Beside the open 4f shell of trivalent Ce, Eu or Yb, the gap in r²SCAN usually opens at the 4f levels, and was 4 to 8 times too narrow in our tests on five oxides.", "r²SCAN can choose the wrong magnetic order, or give one to a crystal that really has none."], "caution": "Some of these results are doubtful; see the notes after them.", "structure": {"cell": {"a": 4.169, "b": 4.159, "c": 9.347, "beta": 91.57}, "sites": [["La", "1a", 0, 0, 0], ["Ce", "1b", 0.4767, 0.5, 0.7488], ["Cu", "1a", 0.4514, 0, 0.3739], ["Cu", "1b", 0.0333, 0.5, 0.3766], ["O", "1a", 0.4921, 0, 0.8729], ["O", "1b", 0.992, 0.5, 0.8712], ["Te", "1a", 0.9722, 0, 0.5489], ["Te", "1b", 0.5125, 0.5, 0.2009]], "relaxed_in": "r²SCAN", "starting_structure": "a calculated one from the Open Quantum Materials Database"}, "values": {"sites": {"La": {"Vzz_1e21_V_per_m2": 9.94, "asymmetry": 0.08, "isotope": "139La", "quadrupole_coupling_size_MHz": 49.5, "highest_NQR_line_MHz": 10.6}, "Ce": {"Vzz_1e21_V_per_m2": null}, "Cu1": {"Vzz_1e21_V_per_m2": -0.29, "asymmetry": 0.91, "Vzz_axis": "at 65° to its shortest bond (to Te)", "isotope": "63Cu", "quadrupole_coupling_size_MHz": 1.56, "highest_NQR_line_MHz": 0.88}, "Cu2": {"Vzz_1e21_V_per_m2": 0.49, "asymmetry": 0.19, "Vzz_axis": "at 30° to its shortest bond (to Te)", "isotope": "63Cu", "quadrupole_coupling_size_MHz": 2.59, "highest_NQR_line_MHz": 1.3}, "O1": {"Vzz_1e21_V_per_m2": -0.44, "asymmetry": 0.04, "isotope": "17O", "quadrupole_coupling_size_MHz": 0.27, "highest_NQR_line_MHz": 0.081}, "O2": {"Vzz_1e21_V_per_m2": 0.31, "asymmetry": 0.62, "isotope": "17O", "quadrupole_coupling_size_MHz": 0.19, "highest_NQR_line_MHz": 0.054}, "Te1": {"Vzz_1e21_V_per_m2": 7.6, "asymmetry": 0.49}, "Te2": {"Vzz_1e21_V_per_m2": 7.69, "asymmetry": 0.42}}}, "ground_state": {"method": "r²SCAN", "program": "dft", "energy_above_hull_meV_per_atom": 12, "magnetic_order": "ferromagnetic", "kind_of_order_is_decided_in_this_method": false}, "notes_on_the_results": {"notes": ["In 10²¹ V/m², Vzz comes out as +9.65 (asymmetry 0.21) at Ce. That isn't given as a value, since the f shell may be partly filled, and this calculation can't be relied on for which of its orbitals are filled.", "By Löwdin's projections, Cu1's d orbitals hold 9.86 electrons, and dxy + dx²−y² − (dxz + dyz)/2 − dz² is −0.01, with z along the axis of Vzz; Cu2's d orbitals hold 9.86 electrons, and dxy + dx²−y² − (dxz + dyz)/2 − dz² is 0.00, with z along the axis of Vzz. These counts move charge from anions to cations, so they compare only between sites with like neighbours, and to about 0.03 electron. A positive imbalance makes Vzz more positive, but uneven p orbitals, which aren't counted, often outweigh it.", "Where the asymmetry is near 1, Vzz's sign and axis say little.", "The remaining notes are on the crystal's structure and ground state.", "The crystal's relaxation began in space group P4mm with 8 atoms in the primitive cell, and didn't keep that symmetry.", "The magnetic order is undecided, since the lowest states are too close to rank with confidence.", "The search for the ground state has two passes, and its times and messages cover both. That descent is used where it ends clearly lower. The competing phases had no such descent, so a magnetic one may have a lower state too, which would raise the crystal against it.", "The filling of the orbitals can lower the symmetry, and so split sites and k-points that would be equivalent. The space group, polarity and names of k-points here are those of the structure with any slight distortion averaged out."]}, "run_times": {"this_property": ["r²SCAN single point with electric field gradients (8 atoms, 240 k-points, spin-polarised): 3.4 min on 16 vCPUs (Intel Xeon).", "r²SCAN single point (8 atoms, 240 k-points, spin-polarised): 3.8 min on 16 vCPUs (Intel Xeon).", "Together these used 1.9 vCPU-hours."]}}